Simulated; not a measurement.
{"formula": "LaMg5Sn2", "space_group": "Immm", "property": "Bader charges", "method": {"name": "r²SCAN, with Bader's analysis of the density", "program": "our DFT code", "known_error": "In our tests on over 100 crystals, our DFT code's and VASP's mean charges of an element differed by 0.01 e in the median, and by about 0.3 e at most, in perchlorates, where our DFT code's match a calculation with all the electrons."}, "notes": ["A Bader charge is not an oxidation state: in a salt it's usually smaller, and in an alloy it also counts how the atoms share the space.", "Our own script averages the atoms' charges, and gives any maximum of the density on a bond between two like atoms of a non-metal or metalloid to those atoms.", "Electrons between the atoms, as in an electride, count as an atom's unless the density has a maximum there.", "The values leave out spin–orbit coupling."], "caution": "Some of these results are doubtful; see the notes after them.", "values": {"mean_charges_e": {"La": 1.34, "Mg": null, "Sn": -3.08}, "mean_basin_volumes_Å3": {"La": 28.5, "Mg": 11.5, "Sn": 54.2}, "electrons_outside_the_atoms_per_formula_unit": null}, "structure": {"cell": {"a": 4.448, "b": 8.645, "c": 10.713}, "sites": [["La", "2a", 0, 0, 0], ["Mg", "2d", 0.5, 0, 0.5], ["Mg", "8l", 0, 0.1819, 0.3546], ["Sn", "4j", 0.5, 0, 0.2313]], "relaxed_in": "r²SCAN", "starting_structure": "a calculated one from the Alexandria database"}, "ground_state": {"method": "r²SCAN", "program": "our DFT code", "energy_above_hull_meV_per_atom": 77, "magnetic_order": "none"}, "notes_on_the_results": {"notes": ["The density has maxima away from the nuclei, whose 1.00 electrons per formula unit belong to no atom.", "Some are so faint that a small change of the density could remove them. Mg has +1.17 e with them and about +0.96 without, so its charge is not settled.", "The basins leave out 6% of the cell, where the density is under 0.001 electrons per bohr³ or belongs to no atom."]}, "run_times": {"this_property": ["Our DFT code, r²SCAN single point with Bader charges (8 atoms, 540 k-points): 26 s on 4 vCPUs (AMD EPYC)."]}}